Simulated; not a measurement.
{"formula": "Ru2MnSi", "space_group": "Fm-3m", "property": "relaxed structure and ground state", "method": {"name": "PBE+D3", "program": "dft", "in_general": "The crystal is relaxed with density functional theory in a plane-wave PAW code, using PBE+D3, with spin. That is PBE, a GGA functional, with the D3(BJ) correction for dispersion forces. DFT starts from a learned potential's guess (PET-MAD or PET-OMat) where that lies near the starting structure, and from the starting structure too where the guess goes far. A few collinear magnetic orders are tried wherever a moment survives, and the relaxation keeps the starting symmetry unless such an order lowers it. All this is at 0 K, for perfectly ordered crystals, without zero-point energy, spin–orbit coupling or a Hubbard U."}, "structure": {"cell": {"a": 5.856}, "sites": [["Ru", "8c", 0.25, 0.25, 0.25], ["Mn", "4a", 0, 0, 0], ["Si", "4b", 0.5, 0.5, 0.5]], "relaxed_in": "PBE+D3", "starting_structure": "a calculated one from the Materials Cloud three-dimensional crystals database, as copied in the data set Massive Atomic Diversity", "before_relaxation": {"space_group": "Fm-3m", "cell": {"a": 5.844}, "sites": [["Ru", "8c", 0.25, 0.25, 0.25], ["Mn", "4a", 0, 0, 0], ["Si", "4b", 0.5, 0.5, 0.5]]}}, "values": {"volume_Å3_per_atom": 12.55, "density_g_per_cm3": 9.43, "formation_energy_eV_per_atom": -0.506, "band_gap_eV": 0.0, "magnetic_order": "antiferromagnetic", "net_spin_moment_μB_per_formula_unit": 0.0, "largest_atomic_spin_moment_μB": 2.88}, "notes_on_the_results": {"notes": ["Relaxed Ru₂MnSi: space group Fm-3m, 4 atoms in the primitive cell, 12.55 Å³ per atom, 9.43 g/cm³", "Neighbours: Ru has 4 Si at 2.54 Å, 4 Mn at 2.54 Å and 6 Ru at 2.93 Å. Mn has 8 Ru at 2.54 Å and 6 Si at 2.93 Å. Si has 8 Ru at 2.54 Å and 6 Mn at 2.93 Å.", "Formation energy: −0.506 eV per atom, from hcp Ru (space group P6_3/mmc), antiferromagnetic γ-Mn (space group I4/mmm, not its usual form) and Si (space group Fd-3m).", "Magnetism: antiferromagnetic, with no net moment. Spins are opposed in half of the Mn–Mn pairs at 4.14 Å and in all at 5.86 Å. The spins form alternating (111) layers, 3.4 Å apart. The moments within atomic spheres, whose radii are about 0.4 of each atom's shortest bond and so grow with it, are Ru ±0.09, Mn ±2.88 μB.", "This is the lowest state found from five collinear starts. On the structure relaxed from parallel spins, rougher runs with fewer k-points give the states these energies in meV per Mn, by the share of Mn–Mn pairs that are opposed: this order (half at 4.14 Å and all at 5.86 Å), −34; parallel, 0; 2/3 at 4.14 Å and none at 5.86 Å, +56; 2/3 at 4.14 Å and 1/3 at 5.86 Å, +71. With each relaxed and with the full k-points, this state lies 37 meV per Mn below parallel spins. The list leaves out the state without moments, which lies at +1028.", "Band gap (PBE+D3): none, so it is a metal. The density of states at the Fermi level, averaged over about 0.1 eV, is 0.59 per eV per atom."]}, "run_times": {"this_calculation": ["PBE+D3 single point, 9 runs: from 3 s (4 atoms, 6×6×6 k-mesh, spin-polarised) to 30 s (16 atoms, 216 k-points, spin-polarised, light settings) on 4 vCPUs, summing to 79 s.", "PBE+D3 relaxation, 2 runs (4 atoms, spin-polarised): 5 s (9×9×9 k-mesh, 5 steps) and 28 s (16×16×16 k-mesh, 4 steps) on 4 vCPUs.", "PBE+D3 relaxation (8 atoms, 392 k-points, spin-polarised, 4 steps): 10 s on 16 vCPUs (Intel Xeon).", "PBE+D3 single point with band energies (8 atoms, 864 k-points, bands at 213 k-points, spin-polarised): 7 s on 16 vCPUs (AMD EPYC).", "s-dftd3, D3 dispersion energies at several volumes (4 atoms): 1 s on 4 vCPUs (AMD EPYC).", "Together these used 12 vCPU-minutes."]}}